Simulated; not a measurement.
{"formula": "Cr0.75Nb2.25B4", "space_group": "Immm", "property": "random alloy", "of": {"alloy": "(Cr1-xNbx)3B4", "x": 0.75}, "method": {"name": "r²SCAN on a special quasirandom cell of 56 atoms, at 0 K and without the entropy of mixing", "program": "The DFT code, and icet 4.0 for the arrangement", "known_error": "We have no test on such alloys, and in our tests on eight alloys of two metals, the mixing energy missed the measured or fitted one by 17 meV per atom on average, and by 48 in Cu–Au."}, "notes": ["In our tests on metals, r²SCAN made strong magnets' moments 14% too large on average, and gave moments to many that have no magnetic order, which can also shift a mixing energy.", "Cr is spread evenly over 2 kinds of site, though real atoms may prefer one.", "The formation energy is relative to bcc Nb, antiferromagnetic bcc Cr and α-rhombohedral B.", "r²SCAN puts the magnetic metals Cr, Fe and Co too low in energy beside many of their compounds, so one that has been made can seem unstable, most of all where that element is among its competing phases. In our tests, the formation energies of CoSb, Co₂P, Zr₂Co, HfCo₂, FeGe, FeSi and Cr₃Si lay about 0.1 to 0.2 eV per atom above measured ones, but those of Pt's alloys with Cr or Fe (CrPt₃, FePt, FePt₃ and Fe₃Pt) lay about as far below."], "structure": {"cell": {"a": 3.089, "b": 3.264, "c": 13.915}, "sites": [[{"Cr": 0.25, "Nb": 0.75}, "2a", 0, 0, 0], [{"Cr": 0.25, "Nb": 0.75}, "4j", 0.5, 0, 0.1846], ["B", "4i", 0, 0, 0.4356], ["B", "4j", 0.5, 0, 0.3671]], "relaxed_in": "r²SCAN", "starting_structure": "one between the relaxed Cr3B4 and Nb3B4, both begun in the structure of Cr3B4, which is a measured one from the Crystallography Open Database"}, "values": {"mixing_energy_meV_per_atom": 47.8, "interaction_parameter_eV_per_shared_site": 0.594, "formation_energy_eV_per_atom": -0.676, "net_spin_moment_μB_per_atom": null, "mean_sizes_of_spin_moments_in_atomic_spheres_μB": {"Cr": 1.96}, "density_g_per_cm3": 6.9, "volume_Å3_per_atom": 10.02, "volume_above_vegards_law_percent": 1.6}, "ground_state": {"method": "r²SCAN", "program": "dft", "energy_above_hull_meV_per_atom": 63}, "notes_on_the_results": {"notes": ["Among measured and predicted phases the hull is of Nb2B3 (Cmcm), Nb3B4 (Immm) and CrB (I4_1/amd), and lies 15 meV per atom below the end members in this structure, from which the mixing energy is taken.", "The mixing energy takes the end members on the cell's own k-points, and would be 47.7 meV per atom with them on their usual meshes. In our tests on small cells of metals, the k-points left errors of up to 4 meV per atom in the mixing energy.", "The cell's spins were started in the antiferromagnetic order that was found for Cr3B4. No other start was tried, so a lower state may exist, and a real alloy's spins may be disordered. The mixing energy is taken from each end member's own lowest state, which for Nb3B4 has no moments.", "The cell's net moment of 0.09 μB per atom doesn't count as a value, since it depends on how this one arrangement shares the atoms between the two directions of spin.", "The structure is the supercell's average, in Cr3B4's symmetry, and the atoms lie up to 0.09 Å from its sites. A learned potential took the relaxation's first steps, and DFT finished it."]}, "run_times": {"this_property": ["r²SCAN single point, 10 runs (7 atoms): from 6 s (800 k-points, light settings) to 17 s (675 k-points, spin-polarised, light settings) on 4 vCPUs (AMD EPYC), summing to 97 s.", "r²SCAN single point, 17 runs (spin-polarised): from 6 s (7 atoms, 1,600 k-points) to 12 s (14 atoms, 756 k-points) on 16 vCPUs (AMD EPYC), summing to 2.4 min.", "r²SCAN relaxation, 6 runs (spin-polarised): from 8 s (7 atoms, 675 k-points, 6 steps) to 29 s (14 atoms, 288 k-points, 9 steps) on 16 vCPUs (AMD EPYC), summing to 98 s.", "r²SCAN single point, 2 runs (7 atoms, 800 k-points, spin-polarised, light settings): 33 to 56 s each on 4 vCPUs (AMD EPYC).", "r²SCAN single point, 3 runs (14 atoms, 400 k-points, spin-polarised, light settings): 20 to 82 s each on 16 vCPUs (AMD EPYC), summing to 2.7 min.", "r²SCAN relaxation (7 atoms, 576 k-points, spin-polarised, 11 steps): 2.5 min on 16 vCPUs (AMD EPYC).", "r²SCAN single point with band energies (14 atoms, 756 k-points, bands at 477 k-points, spin-polarised): 20 s on 16 vCPUs (AMD EPYC).", "The learned potential PET-MAD, first guess at the structure, which DFT may not use (7 atoms): 14 s on 4 vCPUs (AMD EPYC).", "r²SCAN single point, 6 runs (7 atoms): from 8 s (144 k-points, spin-polarised) to 47 s (1,440 k-points) on 4 vCPUs (Intel Xeon), summing to 1.8 min.", "r²SCAN single point, 2 runs (spin-polarised): 19 s (14 atoms, 720 k-points) and 3.4 min (56 atoms, 180 k-points) on 16 vCPUs (AMD EPYC).", "r²SCAN relaxation (7 atoms, 512 k-points, 5 steps): 14 s on 4 vCPUs (Intel Xeon).", "r²SCAN relaxation, 2 runs (5 steps): 6 s (7 atoms, 1,296 k-points) and 3.0 min (56 atoms, 80 k-points, spin-polarised) on 16 vCPUs (AMD EPYC).", "r²SCAN single point with band energies (7 atoms, 640 k-points, bands at 512 k-points): 6 s on 16 vCPUs (AMD EPYC).", "The learned potential PET-OMat, relaxations of the shaken end members, with the choice of their supercell (56 atoms): 27 s on 4 vCPUs (AMD EPYC).", "icet and the learned potential PET-OMat, search for a special quasirandom structure, and its relaxation to start DFT from (56 atoms): 41 s on 4 vCPUs (AMD EPYC).", "Together these used 4.8 vCPU-hours.", "Its runs, timed or not, include those on its pure end members."]}}